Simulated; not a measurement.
{"formula": "CsRbGeTeS2", "space_group": "C2/m", "property": "spin–orbit splittings at the band edges", "method": {"name": "r²SCAN with spin–orbit coupling", "program": "dft", "known_error": "In our tests on 11 semiconductors with no atom heavier than tellurium, r²SCAN's split-off energies were typically 5% under the measured ones (in Carrier and Wei, arXiv:cond-mat/0403409), while its gaps are usually too narrow, and its spin splittings have had only one test against measurement (Sakano et al., arXiv:1205.3005)."}, "notes": ["The bands, and so the gap, were made self-consistent with spin–orbit coupling, with no atom moved.", "The crystal has an inversion, which with time reversal keeps every level twofold, so no band's spins are split.", "Coordinates of k are in the reciprocal axes of the conventional cell.", "The remaining notes are on the crystal's structure and ground state.", "The gap in r²SCAN+rVV10 is typically 20 to 30% too narrow, by our tests."], "values": {"r²SCAN_gap_without_the_coupling_eV": 1.92, "r²SCAN_gap_with_the_coupling_eV": 1.89, "valence_top_at": "Γ", "conduction_bottom_at": "zone-boundary point k = (1, 0, −0.5)", "valence_spin_splitting_meV": 0, "valence_spin_splitting_coefficient_α_eV_Å": 0, "conduction_spin_splitting_meV": 0, "conduction_spin_splitting_coefficient_α_eV_Å": 0}, "structure": {"cell": {"a": 14.604, "b": 7.371, "c": 10.35, "beta": 128.61}, "sites": [["Cs", "4i", 0.1828, 0, 0.7976], ["Rb", "4i", 0.4072, 0, 0.6639], ["Ge", "4i", 0.1163, 0, 0.1851], ["Te", "4i", 0.3158, 0, 0.2562], ["S", "4g", 0, 0.2283, 0], ["S", "4i", 0.1155, 0, 0.3926]], "relaxed_in": "r²SCAN+rVV10", "starting_structure": "a calculated one from the Open Quantum Materials Database"}, "ground_state": {"method": "r²SCAN+rVV10", "program": "dft", "energy_above_hull_meV_per_atom": 34, "magnetic_order": "none"}, "notes_on_the_results": {"notes": ["Without the coupling, neither edge is a threefold level that lies clear of the other bands, so no split-off energy is given."]}, "run_times": {"this_property": ["r²SCAN single point, 2 runs (12 atoms): 16 s (24 k-points) and 36 s (96 k-points) on 4 vCPUs (Intel Xeon).", "r²SCAN single point with band energies (12 atoms, 24 k-points, bands at 72 k-points): 15 s on 16 vCPUs (Intel Xeon).", "r²SCAN single point with band energies (12 atoms, 24 k-points, bands at 32 k-points): 28 s on 4 vCPUs (Intel Xeon).", "r²SCAN+SOC single point with band energies (12 atoms, 24 k-points, with a search for the band edges over many further k-points): 22 s on 16 vCPUs (Intel Xeon).", "Together these used 15 vCPU-minutes."]}}